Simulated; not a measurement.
{"formula": "K2S", "space_group": "Fm-3m", "property": "effective masses", "method": {"name": "r²SCAN+rVV10 without spin–orbit coupling or phonons, as the bare bands' conductivity masses, averaged over each edge's carriers at 300 K", "program": "The DFT code and BoltzTraP2 26.3.1", "known_error": "We have no test on bands as narrow as its holes', whose masses depend strongly on the functional, and whose real carriers often hop as small polarons, while in our tests the electrons' masses of 12 semiconductors were 8% off HSE06's."}, "notes": ["The distance to the next band is the least at one k-point, among the states within 0.1 eV of the edge.", "The remaining notes are on the crystal's structure and ground state.", "The gap in r²SCAN+rVV10 is typically 20 to 30% too narrow, by our tests."], "structure": {"cell": {"a": 7.358}, "sites": [["K", "8c", 0.25, 0.25, 0.25], ["S", "4a", 0, 0, 0]], "relaxed_in": "r²SCAN+rVV10", "starting_structure": "a measured one from the Crystallography Open Database"}, "values": {"electron_mass_mₑ": 0.38, "electron_density_of_states_mass_mₑ": 0.37, "effective_density_of_conduction_states_at_300_K_per_cm3": 5.7e+18, "conduction_bottom_at": "Γ", "distance_to_the_next_conduction_band_eV": 3.11, "hole_mass_mₑ": 13, "hole_density_of_states_mass_mₑ": 30, "effective_density_of_valence_states_at_300_K_per_cm3": 4.1e+21, "valence_top_at": "X", "distance_to_the_next_valence_band_eV": 0.0}, "ground_state": {"method": "r²SCAN+rVV10", "program": "dft", "energy_above_hull_meV_per_atom": 0, "magnetic_order": "none"}, "notes_on_the_results": {"notes": ["Two bands meet at the valence top."]}, "run_times": {"this_property": ["r²SCAN+rVV10 single point with band energies, 6 runs (3 atoms, 5×5×5 k-mesh): from 4 s (bands at 29 k-points) to 10 s (bands at 320 k-points) on 4 vCPUs (AMD EPYC), summing to 39 s.", "BoltzTraP2, band interpolation and Boltzmann transport (3 atoms, 4 bands, 217 irreducible k-points): 13 s on 4 vCPUs (Intel Xeon).", "Together these used 3.5 vCPU-minutes."]}}